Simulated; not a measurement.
{"formula": "C6H15AgF6N3P", "space_group": "P-1", "property": "Bader charges", "method": {"name": "r²SCAN+rVV10, with Bader's analysis of the density", "program": "our DFT code", "known_error": "In our tests on over 100 crystals, our DFT code's and VASP's mean charges of an element differed by 0.01 e in the median, and by about 0.3 e at most, in perchlorates, where our DFT code's match a calculation with all the electrons."}, "notes": ["Sites are numbered by element in the order of the structure's list, and are given only where an element's atoms differ by 0.05 e or more.", "A Bader charge is not an oxidation state: in a salt it's usually smaller, and in an alloy it also counts how the atoms share the space.", "Our own script averages the atoms' charges, and gives any maximum of the density on a bond between two like atoms of a non-metal or metalloid to those atoms.", "The remaining notes are on the crystal's structure and ground state.", "r²SCAN+rVV10 puts Cu's and Ag's filled d levels too high, so such a compound's gap is typically 0.6 to 1.1 eV too narrow, and can close."], "structure": {"cell": {"a": 6.573, "b": 9.038, "c": 9.831, "alpha": 105.82, "beta": 100.1, "gamma": 97.55}, "sites": [["Ag", "2i", 0.1576, 0.2556, 0.3356], ["C", "2i", 0.2511, 0.5939, 0.6171], ["C", "2i", 0.3449, 0.7671, 0.6869], ["C", "2i", 0.3981, 0.4888, 0.657], ["C", "2i", 0.4155, 0.8051, 0.8504], ["C", "2i", 0.4474, 0.3031, 0.1012], ["C", "2i", 0.4548, 0.5249, 0.8215], ["P", "2i", 0.1744, 0.8166, 0.2223], ["N", "2i", 0.1848, 0.86, 0.6542], ["N", "2i", 0.2306, 0.2689, 0.1246], ["N", "2i", 0.2987, 0.3235, 0.5813], ["H", "2i", 0.1059, 0.5686, 0.6552], ["H", "2i", 0.1469, 0.3435, 0.0894], ["H", "2i", 0.1593, 0.1609, 0.0566], ["H", "2i", 0.1745, 0.8657, 0.5515], ["H", "2i", 0.2054, 0.5671, 0.4993], ["H", "2i", 0.1781, 0.2949, 0.6274], ["H", "2i", 0.2316, 0.9726, 0.7194], ["H", "2i", 0.2747, 0.7951, 0.8952], ["H", "2i", 0.3107, 0.4972, 0.8588], ["H", "2i", 0.4028, 0.2543, 0.6022], ["H", "2i", 0.4361, 0.282, -0.0153], ["H", "2i", 0.4384, 0.5494, 0.1479], ["H", "2i", 0.4821, 0.7963, 0.6423], ["H", "2i", 0.4577, 0.4892, 0.3816], ["H", "2i", 0.4987, 0.9267, 0.8959], ["F", "2i", 0.0779, 0.2112, 0.7902], ["F", "2i", 0.1428, 0.6708, 0.0775], ["F", "2i", 0.1508, 0.9345, 0.1253], ["F", "2i", 0.1958, 0.6983, 0.3199], ["F", "2i", 0.2054, 0.961, 0.3691], ["F", "2i", 0.4258, 0.8462, 0.2355]], "relaxed_in": "r²SCAN+rVV10", "starting_structure": "a measured one from the Crystallography Open Database"}, "values": {"mean_charges_e": {"Ag": 0.55, "C": 0.18, "P": 3.99, "N": -1.09, "H": 0.17, "F": -0.83}, "charges_of_unlike_sites_e": {"C1": 0.0, "C2": 0.36, "C3": 0.36, "C4": 0.0, "C5": 0.35, "C6": 0.0, "H1": -0.01, "H2": 0.41, "H3": 0.41, "H4": 0.41, "H5": 0.02, "H6": 0.41, "H7": 0.4, "H8": 0.03, "H9": 0.02, "H10": 0.41, "H11": 0.03, "H12": 0.03, "H13": 0.01, "H14": 0.01, "H15": 0.02}, "mean_basin_volumes_Å3": {"Ag": 20.8, "C": 7.1, "P": 2.2, "N": 12.9, "H": 5.1, "F": 14.5}}, "ground_state": {"method": "r²SCAN+rVV10", "program": "our DFT code", "energy_above_hull_meV_per_atom": 100, "magnetic_order": "none"}, "notes_on_the_results": {"notes": ["The remaining notes are on the crystal's structure and ground state.", "Its volume ends 6% smaller than in the measured structure from which it began. The calculation leaves out thermal and zero-point expansion."]}, "run_times": {"this_property": ["Our DFT code, r²SCAN+rVV10 single point with Bader charges (64 atoms, 96 k-points): 67 s on 16 vCPUs (AMD EPYC)."]}}